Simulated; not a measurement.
{"formula": "LiMgAsO4", "space_group": "Pnma", "property": "electric field gradients and quadrupole couplings", "method": {"name": "r²SCAN", "program": "dft", "known_error": "In our tests on 74 crystals, 83 quadrupole couplings of various elements lay typically 10% from the measured ones, and within 25% four times in five, though small ones can be far off."}, "notes": ["The gradients are for atoms at rest. Vzz is the tensor's principal value of largest size. A coupling is the size of eQVzz/h, for the isotope's tabulated quadrupole moment Q (Stone, IAEA, INDC(NDS)-0833, 2021). A site's number counts its element's sites in the structure's order.", "The remaining notes are on the crystal's structure and ground state.", "The gap in r²SCAN is typically 20 to 30% too narrow, by our tests."], "caution": "Some of these results are doubtful; see the notes after them.", "values": {"sites": {"Li": {"Vzz_1e21_V_per_m2": -0.094, "asymmetry": 0.96, "isotope": "7Li", "quadrupole_coupling_size_MHz": 0.091, "highest_NQR_line_MHz": 0.052}, "Mg": {"Vzz_1e21_V_per_m2": 0.97, "asymmetry": 0.1, "isotope": "25Mg", "quadrupole_coupling_size_MHz": 4.65, "highest_NQR_line_MHz": 1.39}, "As": {"Vzz_1e21_V_per_m2": -3.17, "asymmetry": 0.7, "Vzz_axis": "towards a neighbouring O", "isotope": "75As", "quadrupole_coupling_size_MHz": 23.8, "highest_NQR_line_MHz": 12.8}, "O1": {"Vzz_1e21_V_per_m2": 12.6, "asymmetry": 0.11, "isotope": "17O", "quadrupole_coupling_size_MHz": 7.81, "highest_NQR_line_MHz": 2.34}, "O2": {"Vzz_1e21_V_per_m2": 13.7, "asymmetry": 0.15, "isotope": "17O", "quadrupole_coupling_size_MHz": 8.48, "highest_NQR_line_MHz": 2.53}, "O3": {"Vzz_1e21_V_per_m2": 12.0, "asymmetry": 0.15, "isotope": "17O", "quadrupole_coupling_size_MHz": 7.46, "highest_NQR_line_MHz": 2.23}}}, "structure": {"cell": {"a": 10.404, "b": 5.958, "c": 4.866}, "sites": [["Li", "4a", 0, 0, 0], ["Mg", "4c", 0.2257, 0.25, 0.4921], ["As", "4c", 0.4063, 0.25, 0.9325], ["O", "4c", 0.0555, 0.25, 0.7046], ["O", "4c", 0.4026, 0.25, 0.2766], ["O", "8d", 0.1701, 0.531, 0.2773]], "relaxed_in": "r²SCAN", "starting_structure": "a calculated one from the Materials Project"}, "ground_state": {"method": "r²SCAN", "program": "dft", "energy_above_hull_meV_per_atom": 3, "magnetic_order": "none"}, "notes_on_the_results": {"notes": ["By Löwdin's projections, As's p orbital along the axis of Vzz holds 0.68 electrons, and the two across it 0.69 each on average. These counts move charge from anions to cations, so they compare only between sites with like neighbours, and to about 0.03 electron. In our tests an imbalance of under 0.2 electron followed the gradient poorly.", "Where the asymmetry is near 1, Vzz's sign and axis say little."]}, "run_times": {"this_property": ["r²SCAN single point with electric field gradients (28 atoms, 140 k-points): 7 s on 16 vCPUs (AMD EPYC).", "r²SCAN single point (28 atoms, 140 k-points): 12 s on 16 vCPUs (AMD EPYC).", "Together these used 5.1 vCPU-minutes."]}}